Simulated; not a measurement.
{"material": "amorphous SiO₂/largely crystalline HfO₂ with an oxide layer of 75% Ge and 25% Pm", "family": "dipole layers between amorphous silica and largely crystalline hafnia", "design": {"dopant": "Ge", "codopant": "Pm", "share": 25}, "added_cations_1e14_per_cm2": {"Ge": 5.44, "Pm": 1.81}, "method": "Learned potentials made this structure. NEP89 quenched the two films, and PET-MAD relaxed them, and then, with every mass set to 25 u, melted the middle of the stack at 5000 K, held it at 3200 K for 4.5 ps, cooled it to 1400 K in 9 ps and then to 100 K, and relaxed it. r²SCAN in our DFT code at 500 eV (PAW, Γ point, dipole correction) then relaxed it for up to 12 steps, towards 0.12 eV/Å. Atoms tagged 0 stayed where the potentials put them, and those tagged 2 moved as one body. The undoped stacks' and crystalline oxides' values were calculated beforehand in our DFT code, with the same PAW files. A threshold shift is the vacuum step of a blank, which is the same stack with a layer of HfO₂, less this stack's. The learned potential is poor for open 4f shells, so it melted La in place of Pm, and only the DFT relaxation tells the two apart. There Pm is trivalent, with its 4f electrons held in the core, so their levels are left out of the gap.", "check_against_measurements": "This method missed its check: for six elements, differences between mean shifts were 0.32 V off, where 0.25 was allowed and predicting no change gives 0.44. That supports a large change's direction, and not its size. The other quantities are unchecked. No measured shift was compared for Ge. No measured shift was compared for Pm.", "limits": "There is no silicon channel, gate metal or fixed charge, and the layer was put at the interface by hand. The potentials have no explicit long-range electrostatics. PET-MAD's energies favour large dipoles more than r²SCAN's do, so it probably exaggerates differences between layers. The slab's free faces can set its gap. The melt's height is fixed by an assumed volume for each oxide, which the added thickness mostly repeats.", "note": "This is one small glass. Its step scatters from glass to glass by 0.6 to 1.2 V, depending on the layer, so only the mean of many is a prediction. A state's shares are as our DFT code divides it among the atoms, and another division would give other shares.", "caution": "Some of these results are doubtful; see the notes after them.", "zero_of_the_shifts": "The blank only adds HfO₂ to HfO₂, which should shift nothing, yet its vacuum step lies 0.26 ± 0.05 V from that of the stack with no layer, for an unknown cause. So the zero of these shifts is unsure by about that much, and those from the blank were mostly more negative than the measured ones. This layer's mean shift is negative from the blank and positive from the stack with no layer, so the calculation doesn't show which way it moves a threshold.", "threshold_shift_of_all_cells_V": {"mean": -0.128, "standard_error": 0.075, "cells": 126, "mean_from_the_stack_with_no_layer": 0.147}, "r2SCAN": {"vacuum_step_hafnia_less_silica_eV": -0.515, "slab_gap_eV": 3.324, "highest_filled_state_shares": {"Si": 0.0, "O": 0.94, "Hf": 0.04, "Ge": 0.0, "Pm": 0.01}, "lowest_empty_state_shares": {"Si": 0.13, "O": 0.59, "Hf": 0.03, "Ge": 0.24, "Pm": 0.01}, "threshold_shift_V": -0.858, "largest_force_left_eV_per_angstrom": 0.329, "dopants": {"Ge": {"effective_coordination_number": 4.22, "oxygen_bond_angstrom": 1.78, "share_of_its_oxygens_on_Si": 0.17, "share_of_its_oxygens_on_Hf": 0.7}, "Pm": {"effective_coordination_number": 5.01, "oxygen_bond_angstrom": 2.37, "share_of_its_oxygens_on_Si": 0.25, "share_of_its_oxygens_on_Hf": 0.67}}, "Si_O_Si_bridges": 44, "oxygens_on_one_Si": 7, "O_O_bonds": 0}, "structure_from_the_learned_potentials": {"cell_angstrom": [10.5, 10.5, 29.0], "elements": "Si Si Si O Si O Si O O O O Si Si Si Si O O Si O Si Si O O Si O Si O O Si O O Si O Si O Si Si O Si Si Si O O O O O O O O Si O O O O Si O O O O O O O O O O O O O O O O O O Hf Hf O O O O O O O O O Hf O O O O O O O O Hf O O O Hf O Hf O O Hf O Hf Hf Hf O O O Hf O O Hf Hf O O Hf O O Hf Hf O O O Hf Hf O O Hf Hf O Hf O O O O Hf Hf O O Hf O O O O Ge O O O Ge O O Ge O Pm O O Pm O Ge O O Ge O Ge O", "tags": "10111100011101110101110110100110100001000111000001010100100100000101011121111211211122212221211122121122112222222211222211212111121121211212122111111111111111111111111", "positions_angstrom": [[3.311, 5.618, 11.124], [4.583, 10.281, 6.101], [5.874, 4.73, 12.539], [0.655, 1.228, 10.644], [9.206, 8.75, 11.83], [8.247, 3.848, 10.068], [7.96, 3.932, 8.487], [3.571, 0.845, 5.343], [2.392, 4.998, 7.605], [0.918, 3.716, 13.834], [5.975, 6.937, 9.673], [7.137, 6.977, 10.812], [2.43, 1.911, 5.86], [2.204, 1.314, 10.909], [4.441, 2.822, 10.525], [3.038, 0.505, 9.766], [4.439, 0.126, 7.704], [0.734, 4.896, 12.772], [9.932, 1.533, 7.359], [8.604, 3.77, 11.64], [9.634, 1.053, 11.122], [4.859, 4.462, 13.691], [4.771, 2.489, 8.882], [0.697, 7.81, 13.901], [4.702, 4.433, 11.067], [3.667, 1.329, 8.506], [3.183, 6.2, 9.646], [2.744, 3.464, 5.432], [8.448, 7.494, 6.658], [4.583, 9.377, 12.703], [2.579, 0.86, 12.408], [3.612, 7.319, 6.388], [0.55, 8.093, 15.474], [7.721, 10.218, 5.92], [0.664, 5.128, 5.739], [2.115, 6.365, 8.437], [6.062, 6.389, 8.127], [9.208, 2.326, 11.971], [2.249, 4.91, 5.98], [8.604, 1.15, 8.213], [9.87, 1.815, 5.756], [1.965, 4.95, 11.67], [10.12, 8.338, 10.539], [8.487, 6.448, 10.013], [9.361, 3.34, 5.418], [0.924, 1.578, 5.291], [7.606, 2.42, 8.028], [9.434, 7.773, 7.936], [8.337, 8.736, 5.618], [9.803, 7.217, 9.4], [4.711, 6.505, 7.266], [2.816, 2.806, 10.613], [7.852, 10.403, 7.532], [9.383, 10.313, 12.091], [9.651, 4.77, 6.162], [9.295, 4.494, 7.734], [0.666, 6.384, 9.164], [6.132, 10.405, 5.574], [3.072, 6.178, 5.332], [7.656, 8.363, 11.497], [4.128, 8.732, 5.802], [7.008, 7.414, 7.352], [8.808, 6.131, 5.828], [6.715, 4.896, 8.116], [2.352, 7.602, 7.398], [9.715, 8.065, 13.218], [8.712, 0.802, 5.176], [3.872, 6.816, 12.001], [2.51, 1.845, 7.487], [8.811, 0.828, 9.76], [7.168, 3.774, 12.412], [9.77, 4.844, 12.025], [8.712, 1.724, 23.75], [3.274, 6.955, 19.637], [4.919, 10.386, 16.246], [4.645, 5.288, 20.018], [1.184, 10.464, 17.481], [8.682, 3.474, 21.796], [6.548, 1.116, 16.695], [2.073, 5.275, 19.871], [1.027, 8.71, 23.824], [4.699, 8.67, 20.27], [9.68, 5.213, 19.955], [9.95, 3.756, 17.774], [4.836, 5.212, 22.28], [8.716, 8.716, 23.76], [8.679, 10.463, 21.804], [4.787, 3.559, 18.154], [5.956, 3.465, 21.984], [3.466, 1.716, 23.762], [8.685, 6.974, 21.795], [2.184, 1.567, 19.39], [0.712, 6.968, 21.995], [6.005, 1.944, 18.542], [7.409, 1.467, 19.853], [1.14, 5.077, 16.187], [3.468, 8.707, 23.75], [7.426, 6.965, 23.376], [9.817, 8.76, 20.177], [10.092, 5.22, 22.282], [7.793, 6.236, 17.679], [8.9, 2.127, 15.364], [7.42, 3.469, 23.376], [3.433, 6.945, 21.802], [0.846, 5.268, 18.156], [3.468, 10.488, 19.567], [10.092, 8.715, 22.293], [3.426, 10.469, 21.805], [3.427, 3.456, 21.796], [3.466, 5.203, 23.756], [10.093, 1.717, 22.288], [1.025, 1.718, 23.819], [1.023, 5.218, 23.814], [7.424, 10.467, 23.384], [8.781, 7.094, 19.477], [2.19, 3.576, 17.99], [0.704, 3.467, 21.998], [2.177, 10.463, 23.394], [6.277, 8.713, 23.808], [0.705, 10.465, 22.01], [8.951, 3.263, 19.465], [6.02, 5.414, 18.291], [6.271, 5.216, 23.806], [2.422, 6.709, 17.782], [8.713, 5.224, 23.747], [10.149, 3.682, 15.572], [1.42, 8.523, 17.32], [5.294, 10.127, 18.447], [4.638, 1.752, 20.116], [2.176, 6.959, 23.387], [8.89, 0.064, 19.647], [2.339, 8.805, 19.315], [4.835, 1.717, 22.286], [10.32, 7.187, 17.996], [6.273, 1.722, 23.809], [10.014, 1.706, 20.204], [7.17, 3.703, 18.657], [4.844, 8.711, 22.284], [3.335, 3.54, 19.621], [5.951, 10.466, 22.0], [1.0, 6.277, 13.558], [2.176, 3.463, 23.385], [5.958, 6.962, 21.985], [4.871, 7.396, 18.175], [7.696, 9.021, 18.816], [5.822, 8.555, 15.931], [4.474, 7.418, 16.259], [3.346, 8.892, 16.488], [9.048, 5.209, 15.109], [4.968, 5.693, 16.493], [3.545, 8.04, 13.199], [6.549, 6.147, 12.082], [5.042, 1.747, 11.619], [1.904, 1.625, 17.522], [3.754, 7.058, 14.63], [3.094, 4.16, 15.503], [4.568, 0.906, 14.52], [6.741, 6.918, 19.71], [8.519, 7.32, 15.791], [8.467, 9.657, 15.747], [4.258, 0.618, 12.848], [9.052, 1.006, 17.888], [3.682, 1.06, 17.436], [6.026, 8.505, 19.054], [1.898, 8.66, 13.193], [8.38, 0.769, 16.282], [1.491, 2.294, 15.963]]}, "structure_after_r2SCAN": {"cell_angstrom": [10.5, 10.5, 29.0], "elements": "Si Si Si O Si O Si O O O O Si Si Si Si O O Si O Si Si O O Si O Si O O Si O O Si O Si O Si Si O Si Si Si O O O O O O O O Si O O O O Si O O O O O O O O O O O O O O O O O O Hf Hf O O O O O O O O O Hf O O O O O O O O Hf O O O Hf O Hf O O Hf O Hf Hf Hf O O O Hf O O Hf Hf O O Hf O O Hf Hf O O O Hf Hf O O Hf Hf O Hf O O O O Hf Hf O O Hf O O O O Ge O O O Ge O O Ge O Pm O O Pm O Ge O O Ge O Ge O", "tags": "10111100011101110101110110100110100001000111000001010100100100000101011121111211211122212221211122121122112222222211222211212111121121211212122111111111111111111111111", "positions_angstrom": [[3.41, 5.714, 11.068], [4.583, 10.281, 6.101], [5.965, 4.828, 12.527], [0.714, 1.24, 10.688], [9.228, 8.858, 11.789], [8.258, 3.903, 10.065], [7.96, 3.932, 8.487], [3.571, 0.845, 5.343], [2.392, 4.998, 7.605], [1.093, 4.018, 13.824], [6.001, 6.98, 9.654], [7.171, 7.061, 10.782], [2.43, 1.911, 5.86], [2.262, 1.372, 10.93], [4.478, 2.914, 10.48], [3.05, 0.53, 9.778], [4.439, 0.126, 7.704], [0.855, 5.09, 12.682], [9.932, 1.533, 7.359], [8.692, 3.882, 11.626], [9.677, 1.141, 11.118], [4.923, 4.616, 13.653], [4.771, 2.489, 8.882], [0.871, 8.047, 13.728], [4.77, 4.515, 11.012], [3.667, 1.329, 8.506], [3.245, 6.26, 9.582], [2.744, 3.464, 5.432], [8.448, 7.494, 6.658], [4.747, 9.532, 12.526], [2.719, 0.985, 12.419], [3.612, 7.319, 6.388], [0.817, 8.455, 15.281], [7.721, 10.218, 5.92], [0.664, 5.128, 5.739], [2.115, 6.365, 8.437], [6.062, 6.389, 8.127], [9.301, 2.442, 11.936], [2.249, 4.91, 5.98], [8.604, 1.15, 8.213], [9.87, 1.815, 5.756], [2.058, 5.037, 11.565], [10.139, 8.431, 10.497], [8.519, 6.502, 10.019], [9.361, 3.34, 5.418], [0.924, 1.578, 5.291], [7.606, 2.42, 8.028], [9.434, 7.773, 7.936], [8.337, 8.736, 5.618], [9.829, 7.263, 9.405], [4.711, 6.505, 7.266], [2.859, 2.859, 10.592], [7.852, 10.403, 7.532], [9.348, 10.418, 12.078], [9.651, 4.77, 6.162], [9.295, 4.494, 7.734], [0.68, 6.408, 9.181], [6.132, 10.405, 5.574], [3.072, 6.178, 5.332], [7.686, 8.456, 11.45], [4.128, 8.732, 5.802], [7.008, 7.414, 7.352], [8.808, 6.131, 5.828], [6.715, 4.896, 8.116], [2.352, 7.602, 7.398], [9.814, 8.231, 13.17], [8.712, 0.802, 5.176], [3.972, 6.925, 11.917], [2.51, 1.845, 7.487], [8.86, 0.882, 9.756], [7.273, 3.896, 12.43], [9.873, 4.958, 11.962], [9.179, 2.329, 23.569], [3.663, 7.518, 19.478], [5.294, 10.786, 16.076], [5.06, 5.848, 19.789], [1.225, 10.894, 17.329], [9.149, 4.08, 21.614], [6.804, 1.679, 16.414], [2.462, 5.905, 19.809], [1.495, 9.315, 23.642], [5.129, 9.257, 20.086], [10.11, 5.828, 19.807], [10.428, 4.255, 17.728], [5.304, 5.818, 22.099], [9.183, 9.322, 23.578], [9.146, 11.069, 21.622], [5.312, 3.978, 17.988], [6.424, 4.071, 21.802], [3.934, 2.322, 23.581], [9.152, 7.58, 21.613], [2.617, 2.201, 19.09], [1.179, 7.574, 21.813], [6.607, 2.462, 18.394], [7.862, 2.136, 19.91], [1.374, 5.676, 16.035], [3.935, 9.313, 23.569], [7.893, 7.571, 23.195], [10.272, 9.36, 19.992], [10.559, 5.826, 22.1], [8.157, 6.834, 17.502], [9.255, 2.616, 15.194], [7.888, 4.075, 23.195], [3.9, 7.551, 21.621], [1.26, 5.822, 18.05], [3.965, 11.047, 19.366], [10.559, 9.321, 22.112], [3.894, 11.074, 21.624], [3.895, 4.062, 21.615], [3.933, 5.809, 23.575], [10.56, 2.323, 22.107], [1.492, 2.324, 23.637], [1.49, 5.824, 23.633], [7.891, 11.073, 23.203], [9.191, 7.697, 19.343], [2.843, 4.538, 17.76], [1.172, 4.073, 21.816], [2.644, 11.069, 23.212], [6.744, 9.319, 23.626], [1.173, 11.071, 21.829], [9.365, 3.855, 19.412], [6.428, 5.922, 18.1], [6.738, 5.822, 23.624], [2.79, 7.275, 17.629], [9.18, 5.83, 23.566], [10.411, 4.227, 15.545], [1.75, 8.98, 17.11], [5.766, 10.665, 18.248], [5.096, 2.29, 19.9], [2.643, 7.565, 23.206], [9.316, 0.661, 19.509], [2.787, 9.409, 19.065], [5.303, 2.323, 22.105], [10.675, 7.751, 17.816], [6.741, 2.328, 23.628], [10.492, 2.271, 20.0], [7.668, 4.278, 18.466], [5.311, 9.317, 22.102], [3.805, 4.104, 19.388], [6.418, 11.072, 21.818], [1.16, 6.53, 13.331], [2.643, 4.069, 23.204], [6.425, 7.568, 21.804], [5.278, 7.927, 17.986], [8.1, 9.586, 18.776], [6.146, 8.953, 15.678], [4.79, 7.856, 16.084], [3.661, 9.313, 16.241], [9.298, 5.698, 15.015], [5.268, 6.141, 16.371], [3.691, 8.227, 13.045], [6.598, 6.243, 12.047], [5.177, 1.876, 11.521], [2.176, 1.87, 17.34], [3.958, 7.347, 14.527], [3.344, 4.727, 15.516], [4.864, 1.152, 14.337], [7.151, 7.431, 19.538], [8.932, 7.838, 15.699], [8.771, 10.164, 15.648], [4.429, 0.762, 12.736], [9.027, 1.674, 17.771], [3.889, 1.262, 17.23], [6.441, 9.011, 18.878], [2.049, 8.856, 12.942], [8.616, 1.299, 16.08], [1.857, 2.87, 16.005]]}, "notes_on_the_results": {"known_limit": "Where our DFT code holds a lanthanide's 4f shell in the core, it uses pslibrary's PAW files with an added f projector. That projector was set by agreement with VASP, so a repeat in VASP isn't wholly independent. "}, "run_times": ["melt and quench of 2 cells with the learned potential PET-MAD, 64 runs (167 atoms): 2,065 to 4,726 s each on 4 vCPUs (AMD EPYC, Intel Xeon).", "r²SCAN relaxation in our DFT code, 127 runs (167 atoms): 105 to 1,175 s each on 16 vCPUs (AMD EPYC, Intel Xeon).", "HSE06 single point in our DFT code, 4 runs (167 atoms): 451 to 855 s each on 16 vCPUs (AMD EPYC)."]}